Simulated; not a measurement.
{"subject": "A step of wet etching: the Si–C bond of Si(OH)F₂–CH₃, attacked in water by F⁻ with NH₄⁺, with 3 further water molecules", "context": "The cluster is a free molecule that stands for one site of a low-k organosilicate, with no lattice to hold it. The etchant is met in ammonium fluoride. Clusters and etchants are crossed systematically, so this needn't be a workable etch, and one step's rate isn't a film's etch rate.", "cluster_smiles": "O[Si:1](F)(F)[CH3:2]", "etchant_smiles": "[F-:3].[NH4+]", "numbered_atoms": "1 is the centre, 2 leaves it, and 3 or an atom like it attacks. Protons on N, O, S and halogens are free to move, so the names are of the starting forms.", "total_charge": 0, "method": {"search": "A learned potential (OrbMol-v2), with a correction for the solvent that we fitted to DFT, searched at random for the complexes, intermediates and saddles, with protons passing directly or by way of the other molecules. It kept only paths on which the named etchant breaks the named bond, though a water may bind the centre too, and which leave the cluster's other bonds whole. So an attack by another of the molecules, on another bond or on a capping group may be faster. Most of that search ran on a quicker network that we taught to copy the potential, which then refined the lowest. All structures are closed shells, so no path by way of radicals, or of the solid's own electrons and holes, was searched.", "structures_and_vibrations": "B3LYP-D4 in PySCF, in a C-PCM continuum of water with SMD's radii (but at least 2 Å for metals), then converged the lowest candidates, followed each saddle downhill to both its ends by relaxations in short steps, and gave the vibrations, by differences of its forces. Its basis is def2-SVP on H to F, and def2-TZVP on heavier atoms without the main groups' f functions, with diffuse functions on N, chalcogens and halogens. Every structure, vibration and energy here is from DFT or beyond. ", "energies": "Final energies are single points by PySCF, in the def2-TZVPD basis with density fitting, in SMD's continuum of water at 25 °C, with SMD18's radii for Br and I and at least 2 Å for each metal. Elements past Kr have def2's scalar-relativistic core potentials, and there is no other relativity, no spin–orbit coupling and no counterpoise correction. The second continuum is C-PCM, with 1.2 times the van der Waals radii (1.32 Å for H, and at least 2.4 Å for metals) and no surface tensions. The values in a vacuum are on the same structures. There most ions with two or more negative charges don't bind their last electrons, which only the basis holds in. CCSD(T) is a composite estimate of its basis limit in a vacuum, with ωB97M-V's solvation energy added: Hartree–Fock in quadruple zeta, MP2's correlation extrapolated from triple and quadruple zeta (both by PySCF), and Psi4's DLPNO-CCSD(T) less its local MP2 in triple zeta, with its normal cut-offs, but for a tight one on pairs and looser ones on triples. The bases are jun-cc-pV(n+d)Z for H, B to F and Al to Cl, cc-pwCVnZ for the d block, and aug-cc-pwCVnZ less its highest diffuse shell for the heavier p block, with core potentials from Cu on. The d block's outer cores and the heavier p block's d shells are correlated, and other cores are frozen. On 14 small reactions of ours, the local approximation was 0.014 eV (0.6% of their mean size) from canonical CCSD(T) on average, and at most 0.04 eV (3%), and bound every complex a little too weakly.", "charges_and_bond_orders": "Charges, Wiberg's bond orders (both in intrinsic atomic orbitals) and frontier levels are ωB97M-V's in SMD. Atoms are numbered by their lines in that point's own structure, and angles are in degrees.", "free_energies": "A free energy adds to each method's energy the zero-point and thermal terms of a rigid rotor and harmonic oscillator, with Grimme's free-rotor entropy for soft modes, at 1 mol/L. Each state is the lowest arrangement that was found for it, with no symmetry number or entropy of conformers, so values are for one bond. Changes of conformer and of hydrogen bonds, the moves of protons away from an intermediate's centre or within the reactants' and products' complexes, and a metal's uptake of water are all taken to be fast.", "barriers_and_rates": "The barrier is the largest rise in free energy along the path, from the separate reactants, their complex, or any intermediate that is reached before that rise's top. B3LYP-D4, with estimated thermal terms, judges which minima off the path are so reached. But where such a minimum seemed deep enough to raise the barrier, and its way in lay within about 30 kJ/mol of that top, ωB97M-V at 25 °C settles it for all methods. Every method's barrier is along the path that is lowest by ωB97M-V, which needn't be its own lowest. Rates are Eyring's, with no tunnelling or recrossing. The continuum is that of pure water at 25 °C at every temperature, which is a rough stand-in for a hot or concentrated bath, and its own entropy is counted in the energy. Bringing molecules together costs a gas's entropy here, so a barrier from the separate reactants probably grows too fast with temperature, by roughly 15 kJ/mol in 100 K, and these rates give no reliable activation energy."}, "known_errors": "These calculations missed their check against measurements, in every method. On 31 measured rates of molecules in water, ωB97M-V's barriers are 13 kJ/mol (17%) off on average, which is over a hundredfold in rate. It orders 49 of 53 clearly different pairs of molecules' rates rightly, but its differences are about as far off as the measured ones are large. Against 19 etch rates of Si, Ge and their compounds, each taken as one site's barrier, it's 27 kJ/mol (30%) off, and orders only 16 of 21 clear pairs rightly, so it doesn't predict selectivities. Its 22 activation energies are 30 kJ/mol (51%) too low on average. No molecule tested an oxidation, fluoride's attack on Si, or any bond of Si or Ge but Si–O, and nothing tested HfO₂, ZrO₂, a low-k film or any III–V compound but AlN. In our own tests, three new searches in place of the one, with an earlier and less thorough way of following them up, moved 102 barriers by 4 kJ/mol (6%) on average, 13 of them by over 10, and by at most 26. Converging and vibrating the structures again in a triple-zeta basis on every atom moved 21 smaller cases' barriers by 1.2 kJ/mol (1.4%) on average, and by at most 4. The forces leave out the grid's response. Adding it, on a finer grid, moved 34 structures' free energies by 0.3 kJ/mol on average (0.4% of a typical barrier), and by at most 3.", "separate_reactants": {"about": "The zero of every level is the cluster alone at 1 mol/L, and the etchant together with its waters at 1 mol/L, each in the continuum. That leaves out the coming together of F⁻ and NH₄⁺ from a dilute bath, whose free energy is −6 kJ/mol by ωB97M-V at 1 mol/L, from three waters round each. The etchant's waters are arranged as in a further search, for forms with fewer hydrogen bonds, whose softer vibrations lower the free energy. ", "cluster": {"centre": "Si2", "centre's_charge": 1.98, "centre's_neighbours": [{"atoms": "Si2–C1", "group": "CH₃, which leaves", "length_ang": 1.822, "bond_order": 0.84, "charge": -0.96}, {"atoms": "Si2–O3", "group": "OH", "length_ang": 1.622, "bond_order": 0.8, "charge": -0.91, "hydrogen_bonds_accepted": 0, "angle_from_the_leaving_atom": 112}, {"atoms": "Si2–F4", "group": "F", "length_ang": 1.613, "bond_order": 0.63, "charge": -0.59, "hydrogen_bonds_accepted": 0, "angle_from_the_leaving_atom": 112}, {"atoms": "Si2–F5", "group": "F", "length_ang": 1.613, "bond_order": 0.63, "charge": -0.59, "hydrogen_bonds_accepted": 0, "angle_from_the_leaving_atom": 112}], "highest_filled_eV": -12.235, "lowest_empty_eV": 0.772}, "etchant_with_its_waters": {"molecules": "F⁻ + NH₄⁺ + 3 H₂O", "highest_filled_eV": -11.274, "imaginary_modes_counted_as_real_per_cm": ["50i", "33i", "23i", "15i"]}}, "mechanism": "associative: the centre takes a new group, and the bond breaks afterwards", "lowest_path_found": [{"point": "the reactants' complex", "molecules": "SiCH₄OF₂ + F⁻ + NH₄⁺ + 3 H₂O", "free_energy_at_25_C_kJ_per_mol": {"ωB97M-V": 27.8, "PBE0-D3(BJ)": 20.1, "r²SCAN-D4": 20.2, "LC-ωPBE-D3(BJ)": 29.7, "CCSD(T)": 32.9, "ωB97M-V in C-PCM": 19.2}, "energy_without_thermal_terms_by_ωB97M-V_kJ_per_mol": -41.4, "centre": "Si2", "centre's_charge": 1.94, "centre's_neighbours": [{"atoms": "Si2–C5", "group": "CH₃, which leaves", "length_ang": 1.828, "bond_order": 0.83, "charge": -0.95}, {"atoms": "Si2–O1", "group": "OH", "length_ang": 1.601, "bond_order": 0.87, "charge": -0.95, "hydrogen_bonds_accepted": 0, "angle_from_the_leaving_atom": 114}, {"atoms": "Si2–F3", "group": "F", "length_ang": 1.619, "bond_order": 0.62, "charge": -0.59, "hydrogen_bonds_accepted": 0, "angle_from_the_leaving_atom": 110}, {"atoms": "Si2–F4", "group": "F", "length_ang": 1.625, "bond_order": 0.61, "charge": -0.59, "hydrogen_bonds_accepted": 0, "angle_from_the_leaving_atom": 110}]}, {"point": "saddle 1", "what": "Between the two ends of its descents, Si2–F6 forms.", "unstable_mode_per_cm": "165i", "that_mode_mostly_changes": ["Si2–F6"], "free_energy_at_25_C_kJ_per_mol": {"ωB97M-V": 41.6, "PBE0-D3(BJ)": 45.6, "r²SCAN-D4": 38.4, "LC-ωPBE-D3(BJ)": 50.3, "CCSD(T)": 47.7, "ωB97M-V in C-PCM": 38.0}, "energy_without_thermal_terms_by_ωB97M-V_kJ_per_mol": -36.8, "centre": "Si2", "centre's_charge": 1.91, "centre's_neighbours": [{"atoms": "Si2–C5", "group": "CH₃, which leaves", "length_ang": 1.846, "bond_order": 0.81, "charge": -0.94}, {"atoms": "Si2–O1", "group": "OH", "length_ang": 1.635, "bond_order": 0.79, "charge": -0.92, "hydrogen_bonds_accepted": 0, "angle_from_the_leaving_atom": 123}, {"atoms": "Si2–F3", "group": "F", "length_ang": 1.629, "bond_order": 0.61, "charge": -0.59, "hydrogen_bonds_accepted": 0, "angle_from_the_leaving_atom": 117}, {"atoms": "Si2–F4", "group": "F", "length_ang": 1.656, "bond_order": 0.56, "charge": -0.63, "hydrogen_bonds_accepted": 0, "angle_from_the_leaving_atom": 102}, {"atoms": "Si2–F6", "group": "F", "length_ang": 2.25, "bond_order": 0.19, "charge": -0.64, "hydrogen_bonds_accepted": 3, "angle_from_the_leaving_atom": 83}]}, {"point": "intermediate 1", "what": "an adduct", "molecules": "SiCH₄OF₃⁻ + NH₄⁺ + 3 H₂O", "free_energy_at_25_C_kJ_per_mol": {"ωB97M-V": 21.7, "PBE0-D3(BJ)": 25.4, "r²SCAN-D4": 20.0, "LC-ωPBE-D3(BJ)": 30.4, "CCSD(T)": 26.0, "ωB97M-V in C-PCM": 16.1}, "energy_without_thermal_terms_by_ωB97M-V_kJ_per_mol": -60.4, "centre": "Si2", "centre's_charge": 1.89, "centre's_neighbours": [{"atoms": "Si2–C5", "group": "CH₃, which leaves", "length_ang": 1.863, "bond_order": 0.79, "charge": -0.93}, {"atoms": "Si2–O1", "group": "OH", "length_ang": 1.683, "bond_order": 0.7, "charge": -0.89, "hydrogen_bonds_accepted": 1, "angle_from_the_leaving_atom": 124}, {"atoms": "Si2–F3", "group": "F", "length_ang": 1.737, "bond_order": 0.47, "charge": -0.63, "hydrogen_bonds_accepted": 1, "angle_from_the_leaving_atom": 94}, {"atoms": "Si2–F4", "group": "F", "length_ang": 1.652, "bond_order": 0.59, "charge": -0.6, "hydrogen_bonds_accepted": 0, "angle_from_the_leaving_atom": 119}, {"atoms": "Si2–F6", "group": "F", "length_ang": 1.767, "bond_order": 0.45, "charge": -0.63, "hydrogen_bonds_accepted": 1, "angle_from_the_leaving_atom": 91}]}, {"point": "saddle 2", "what": "Between the two ends of its descents, Si2–O8 forms, H19 moves from O8 to O10 and H21 moves from O10 to O9.", "unstable_mode_per_cm": "254i", "that_mode_mostly_changes": ["O8–H19"], "free_energy_at_25_C_kJ_per_mol": {"ωB97M-V": 134.4, "PBE0-D3(BJ)": 142.5, "r²SCAN-D4": 126.2, "LC-ωPBE-D3(BJ)": 142.1, "CCSD(T)": 152.1, "ωB97M-V in C-PCM": 143.0}, "energy_without_thermal_terms_by_ωB97M-V_kJ_per_mol": 53.4, "centre": "Si2", "centre's_charge": 1.82, "centre's_neighbours": [{"atoms": "Si2–C5", "group": "CH₃, which leaves", "length_ang": 1.918, "bond_order": 0.7, "charge": -0.92}, {"atoms": "Si2–O1", "group": "OH", "length_ang": 1.757, "bond_order": 0.6, "charge": -0.97, "hydrogen_bonds_accepted": 0, "angle_from_the_leaving_atom": 93}, {"atoms": "Si2–F3", "group": "F", "length_ang": 1.88, "bond_order": 0.35, "charge": -0.6, "hydrogen_bonds_accepted": 1, "angle_from_the_leaving_atom": 92}, {"atoms": "Si2–F4", "group": "F", "length_ang": 1.765, "bond_order": 0.46, "charge": -0.65, "hydrogen_bonds_accepted": 1, "angle_from_the_leaving_atom": 176}, {"atoms": "Si2–F6", "group": "F", "length_ang": 1.732, "bond_order": 0.48, "charge": -0.67, "hydrogen_bonds_accepted": 0, "angle_from_the_leaving_atom": 94}, {"atoms": "Si2–O8", "group": "OH", "length_ang": 1.822, "bond_order": 0.49, "charge": -0.88, "hydrogen_bonds_accepted": 2, "angle_from_the_leaving_atom": 94}], "other_changing_bonds": [{"atoms": "O8–H19", "length_ang": 2.136, "bond_order": 0.03}, {"atoms": "O9–H21", "length_ang": 1.051, "bond_order": 0.6}, {"atoms": "O10–H21", "length_ang": 1.469, "bond_order": 0.22}], "other_imaginary_modes_counted_as_real_per_cm": ["93i"]}, {"point": "intermediate 2", "what": "an adduct", "molecules": "SiCH₅O₂F₃²⁻ + NH₄⁺ + H₃O⁺ + H₂O", "free_energy_at_25_C_kJ_per_mol": {"ωB97M-V": 123.3, "PBE0-D3(BJ)": 130.6, "r²SCAN-D4": 114.4, "LC-ωPBE-D3(BJ)": 130.9, "CCSD(T)": 138.8, "ωB97M-V in C-PCM": 130.1}, "energy_without_thermal_terms_by_ωB97M-V_kJ_per_mol": 47.5, "centre": "Si2", "centre's_charge": 1.81, "centre's_neighbours": [{"atoms": "Si2–C5", "group": "CH₃, which leaves", "length_ang": 1.917, "bond_order": 0.71, "charge": -0.93}, {"atoms": "Si2–O1", "group": "OH", "length_ang": 1.79, "bond_order": 0.55, "charge": -0.89, "hydrogen_bonds_accepted": 1, "angle_from_the_leaving_atom": 92}, {"atoms": "Si2–F3", "group": "F", "length_ang": 1.983, "bond_order": 0.3, "charge": -0.59, "hydrogen_bonds_accepted": 1, "angle_from_the_leaving_atom": 90}, {"atoms": "Si2–F4", "group": "F", "length_ang": 1.768, "bond_order": 0.45, "charge": -0.61, "hydrogen_bonds_accepted": 1, "angle_from_the_leaving_atom": 174}, {"atoms": "Si2–F6", "group": "F", "length_ang": 1.717, "bond_order": 0.49, "charge": -0.66, "hydrogen_bonds_accepted": 0, "angle_from_the_leaving_atom": 96}, {"atoms": "Si2–O8", "group": "OH", "length_ang": 1.754, "bond_order": 0.6, "charge": -0.96, "hydrogen_bonds_accepted": 0, "angle_from_the_leaving_atom": 96}]}, {"point": "saddle 3", "what": "Between the two ends of its descents, H19 moves from O10 to O8 and H21 moves from O9 to O10.", "unstable_mode_per_cm": "290i", "that_mode_mostly_changes": ["O8–H19"], "free_energy_at_25_C_kJ_per_mol": {"ωB97M-V": 133.4, "PBE0-D3(BJ)": 142.0, "r²SCAN-D4": 124.9, "LC-ωPBE-D3(BJ)": 141.9, "CCSD(T)": 148.3, "ωB97M-V in C-PCM": 140.4}, "energy_without_thermal_terms_by_ωB97M-V_kJ_per_mol": 55.0, "centre": "Si2", "centre's_charge": 1.82, "centre's_neighbours": [{"atoms": "Si2–C5", "group": "CH₃, which leaves", "length_ang": 1.928, "bond_order": 0.7, "charge": -0.92}, {"atoms": "Si2–O1", "group": "OH", "length_ang": 1.815, "bond_order": 0.51, "charge": -0.89, "hydrogen_bonds_accepted": 1, "angle_from_the_leaving_atom": 93}, {"atoms": "Si2–F3", "group": "F", "length_ang": 1.88, "bond_order": 0.35, "charge": -0.59, "hydrogen_bonds_accepted": 1, "angle_from_the_leaving_atom": 91}, {"atoms": "Si2–F4", "group": "F", "length_ang": 1.745, "bond_order": 0.47, "charge": -0.65, "hydrogen_bonds_accepted": 1, "angle_from_the_leaving_atom": 176}, {"atoms": "Si2–F6", "group": "F", "length_ang": 1.73, "bond_order": 0.48, "charge": -0.67, "hydrogen_bonds_accepted": 0, "angle_from_the_leaving_atom": 94}, {"atoms": "Si2–O8", "group": "OH", "length_ang": 1.769, "bond_order": 0.58, "charge": -0.95, "hydrogen_bonds_accepted": 1, "angle_from_the_leaving_atom": 95}], "other_changing_bonds": [{"atoms": "O8–H19", "length_ang": 2.122, "bond_order": 0.03}, {"atoms": "O9–H21", "length_ang": 1.049, "bond_order": 0.61}, {"atoms": "O10–H21", "length_ang": 1.476, "bond_order": 0.22}], "other_imaginary_modes_counted_as_real_per_cm": ["17i"]}, {"point": "intermediate 3", "what": "an adduct", "molecules": "SiCH₆O₂F₃⁻ + NH₄⁺ + 2 H₂O", "free_energy_at_25_C_kJ_per_mol": {"ωB97M-V": 64.4, "PBE0-D3(BJ)": 75.8, "r²SCAN-D4": 64.6, "LC-ωPBE-D3(BJ)": 76.0, "CCSD(T)": 73.3, "ωB97M-V in C-PCM": 57.7}, "energy_without_thermal_terms_by_ωB97M-V_kJ_per_mol": -18.8, "centre": "Si2", "centre's_charge": 1.85, "centre's_neighbours": [{"atoms": "Si2–C5", "group": "CH₃, which leaves", "length_ang": 1.9, "bond_order": 0.75, "charge": -0.91}, {"atoms": "Si2–O1", "group": "OH", "length_ang": 1.766, "bond_order": 0.57, "charge": -0.85, "hydrogen_bonds_accepted": 2, "angle_from_the_leaving_atom": 169}, {"atoms": "Si2–F3", "group": "F", "length_ang": 1.712, "bond_order": 0.5, "charge": -0.61, "hydrogen_bonds_accepted": 1, "angle_from_the_leaving_atom": 97}, {"atoms": "Si2–F4", "group": "F", "length_ang": 1.72, "bond_order": 0.49, "charge": -0.66, "hydrogen_bonds_accepted": 0, "angle_from_the_leaving_atom": 92}, {"atoms": "Si2–F6", "group": "F", "length_ang": 1.714, "bond_order": 0.49, "charge": -0.66, "hydrogen_bonds_accepted": 0, "angle_from_the_leaving_atom": 94}, {"atoms": "Si2–O8", "group": "OH₂", "length_ang": 2.202, "bond_order": 0.24, "charge": -0.72, "hydrogen_bonds_accepted": 0, "angle_from_the_leaving_atom": 86}]}, {"point": "saddle 4", "what": "Between the two ends of its descents, Si2–C5 breaks and H20 moves from O8 to C5.", "unstable_mode_per_cm": "1503i", "that_mode_mostly_changes": ["C5–H20", "O8–H20"], "free_energy_at_25_C_kJ_per_mol": {"ωB97M-V": 161.8, "PBE0-D3(BJ)": 162.4, "r²SCAN-D4": 145.0, "LC-ωPBE-D3(BJ)": 167.6, "CCSD(T)": 173.7, "ωB97M-V in C-PCM": 154.7}, "energy_without_thermal_terms_by_ωB97M-V_kJ_per_mol": 89.2, "centre": "Si2", "centre's_charge": 1.93, "centre's_neighbours": [{"atoms": "Si2–C5", "group": "CH₃, which leaves", "length_ang": 2.177, "bond_order": 0.37, "charge": -0.9}, {"atoms": "Si2–O1", "group": "OH", "length_ang": 1.745, "bond_order": 0.57, "charge": -0.84, "hydrogen_bonds_accepted": 2, "angle_from_the_leaving_atom": 175}, {"atoms": "Si2–F3", "group": "F", "length_ang": 1.686, "bond_order": 0.53, "charge": -0.64, "hydrogen_bonds_accepted": 0, "angle_from_the_leaving_atom": 88}, {"atoms": "Si2–F4", "group": "F", "length_ang": 1.694, "bond_order": 0.51, "charge": -0.65, "hydrogen_bonds_accepted": 0, "angle_from_the_leaving_atom": 89}, {"atoms": "Si2–F6", "group": "F", "length_ang": 1.695, "bond_order": 0.5, "charge": -0.65, "hydrogen_bonds_accepted": 0, "angle_from_the_leaving_atom": 89}, {"atoms": "Si2–O8", "group": "OH₂", "length_ang": 1.843, "bond_order": 0.43, "charge": -0.84, "hydrogen_bonds_accepted": 0, "angle_from_the_leaving_atom": 79}], "other_changing_bonds": [{"atoms": "C5–H20", "length_ang": 1.41, "bond_order": 0.36}, {"atoms": "O8–H20", "length_ang": 1.226, "bond_order": 0.39}]}, {"point": "the products' complex", "molecules": "SiH₂O₂F₃⁻ + CH₄ + NH₄⁺ + 2 H₂O", "free_energy_at_25_C_kJ_per_mol": {"ωB97M-V": -82.7, "PBE0-D3(BJ)": -74.3, "r²SCAN-D4": -87.1, "LC-ωPBE-D3(BJ)": -74.3, "CCSD(T)": -82.6, "ωB97M-V in C-PCM": -96.2}, "energy_without_thermal_terms_by_ωB97M-V_kJ_per_mol": -155.1, "centre": "Si2", "centre's_charge": 2.0, "centre's_neighbours": [{"atoms": "Si2–C5", "group": "CH₄, which leaves", "length_ang": 4.242, "bond_order": 0, "charge": -0.67}, {"atoms": "Si2–O1", "group": "OH", "length_ang": 1.675, "bond_order": 0.68, "charge": -0.89, "hydrogen_bonds_accepted": 1}, {"atoms": "Si2–F3", "group": "F", "length_ang": 1.714, "bond_order": 0.5, "charge": -0.66, "hydrogen_bonds_accepted": 0}, {"atoms": "Si2–F4", "group": "F", "length_ang": 1.69, "bond_order": 0.5, "charge": -0.65, "hydrogen_bonds_accepted": 0}, {"atoms": "Si2–F6", "group": "F", "length_ang": 1.642, "bond_order": 0.59, "charge": -0.61, "hydrogen_bonds_accepted": 0}, {"atoms": "Si2–O8", "group": "OH", "length_ang": 1.675, "bond_order": 0.68, "charge": -0.88, "hydrogen_bonds_accepted": 1}], "imaginary_modes_counted_as_real_per_cm": ["13i"]}], "barrier": {"at_25_C_kJ_per_mol": {"ωB97M-V": 161.8, "PBE0-D3(BJ)": 162.4, "r²SCAN-D4": 145.0, "LC-ωPBE-D3(BJ)": 167.6, "CCSD(T)": 173.7, "ωB97M-V in C-PCM": 154.7}, "range_over_the_methods_kJ_per_mol": 28.7, "that_range_as_percent_of_ωB97M-V's_barrier": 18, "by_ωB97M-V_it_runs": "from the separate reactants to saddle 4", "its_parts_by_ωB97M-V_kJ_per_mol": {"energy_in_a_vacuum": 70.7, "the_continuum": 18.5, "zero_point_energy": 7.2, "thermal_enthalpy": -8.0, "minus_T_times_entropy": 73.5}, "the_same_rise_by_the_structures'_B3LYP-D4_kJ_per_mol": 187.9}, "rates": [{"celsius": 25, "barrier_by_ωB97M-V_kJ_per_mol": 161.8, "log10_of_the_rate_per_second_with_1_mol_per_L_of_etchant_with_its_parts_together": {"ωB97M-V": -15.6, "PBE0-D3(BJ)": -15.7, "r²SCAN-D4": -12.6, "LC-ωPBE-D3(BJ)": -16.6, "CCSD(T)": -17.6, "ωB97M-V in C-PCM": -14.3}}, {"celsius": 80, "barrier_by_ωB97M-V_kJ_per_mol": 174.5, "log10_of_the_rate_per_second_with_1_mol_per_L_of_etchant_with_its_parts_together": {"ωB97M-V": -12.9, "PBE0-D3(BJ)": -13.0, "r²SCAN-D4": -10.5, "LC-ωPBE-D3(BJ)": -13.8, "CCSD(T)": -14.7, "ωB97M-V in C-PCM": -11.9}}], "another_path": {"mechanism": "associative: the centre takes a new group, and the bond breaks afterwards", "points": ["the reactants' complex", "saddle 1", "intermediate 1", {"point": "saddle 5", "what": "Between the two ends of its descents, Si2–O8 forms, Si2–C5 breaks and H20 moves from O8 to C5.", "unstable_mode_per_cm": "1447i", "that_mode_mostly_changes": ["C5–H20", "O8–H20"], "free_energy_at_25_C_kJ_per_mol": {"ωB97M-V": 163.9, "PBE0-D3(BJ)": 163.3, "r²SCAN-D4": 148.5, "LC-ωPBE-D3(BJ)": 170.3, "CCSD(T)": 176.0, "ωB97M-V in C-PCM": 154.7}, "energy_without_thermal_terms_by_ωB97M-V_kJ_per_mol": 90.0, "centre": "Si2", "centre's_charge": 1.93, "centre's_neighbours": [{"atoms": "Si2–C5", "group": "CH₃, which leaves", "length_ang": 2.157, "bond_order": 0.39, "charge": -0.91}, {"atoms": "Si2–O1", "group": "OH", "length_ang": 1.719, "bond_order": 0.62, "charge": -0.88, "hydrogen_bonds_accepted": 1, "angle_from_the_leaving_atom": 173}, {"atoms": "Si2–F3", "group": "F", "length_ang": 1.683, "bond_order": 0.51, "charge": -0.64, "hydrogen_bonds_accepted": 0, "angle_from_the_leaving_atom": 89}, {"atoms": "Si2–F4", "group": "F", "length_ang": 1.675, "bond_order": 0.54, "charge": -0.63, "hydrogen_bonds_accepted": 0, "angle_from_the_leaving_atom": 89}, {"atoms": "Si2–F6", "group": "F", "length_ang": 1.7, "bond_order": 0.51, "charge": -0.65, "hydrogen_bonds_accepted": 0, "angle_from_the_leaving_atom": 89}, {"atoms": "Si2–O8", "group": "OH₂", "length_ang": 1.932, "bond_order": 0.36, "charge": -0.78, "hydrogen_bonds_accepted": 1, "angle_from_the_leaving_atom": 78}], "other_changing_bonds": [{"atoms": "C5–H20", "length_ang": 1.418, "bond_order": 0.35}, {"atoms": "O8–H20", "length_ang": 1.215, "bond_order": 0.4}]}, "the products' complex"], "barrier_at_25_C_kJ_per_mol": {"ωB97M-V": 163.9, "PBE0-D3(BJ)": 163.3, "r²SCAN-D4": 148.5, "LC-ωPBE-D3(BJ)": 170.3, "CCSD(T)": 176.0, "ωB97M-V in C-PCM": 154.7}}, "net_reaction": {"about": "That bond's reaction with the neutral reagent, between separate molecules in the continuum with no explicit water, each at 1 mol/L but for water, which is pure. Against eight measured equilibria, ωB97M-V's net reactions are 28 kJ/mol (109%) too favourable for the four in which HF replaces a borate's OH, and 6 (47%) off on average for the rest. Against the NBS tables (Wagman et al., J. Phys. Chem. Ref. Data 11, Suppl. 2, 1982), ωB97M-V in SMD hydrates a lone HF 14 kJ/mol (43%) too weakly, and a water 4 kJ/mol (16%) too strongly, which by itself makes the side with HF too high.", "smiles": "C[Si](O)(F)F + F >> C + O[Si](F)(F)F", "free_energy_at_25_C_kJ_per_mol": {"ωB97M-V": -107.9, "PBE0-D3(BJ)": -101.8, "r²SCAN-D4": -116.0, "LC-ωPBE-D3(BJ)": -101.0, "CCSD(T)": -113.1, "ωB97M-V in C-PCM": -114.1}, "energy_without_thermal_terms_by_ωB97M-V_kJ_per_mol": -106.5}, "starts_in_the_search": 7631, "series": ["Si–CH₃, with OH or F on the centre, in which what changes is the number of F groups on the centre", "Si(OH)F₂–CH₃ with each etchant"], "structures_ang": {"the separate cluster": ["C -0.295 -0.477 1.139", "Si 0.006 0.411 -0.424", "O 0.866 -0.481 -1.469", "F 0.760 1.815 -0.174", "F -1.375 0.869 -1.122", "H -0.881 0.151 1.828", "H 0.661 -0.735 1.622", "H -0.852 -1.408 0.948", "H 1.111 -0.146 -2.347"], "the reactants' complex": ["O -1.104 1.974 0.186", "Si -1.929 0.606 0.294", "F -1.646 -0.327 -0.999", "F -1.335 -0.313 1.496", "C -3.726 0.842 0.528", "F 1.322 2.023 -0.256", "N 1.171 -1.882 1.030", "O 1.588 0.616 -2.426", "O 1.158 -1.983 -1.768", "O 2.413 0.555 1.583", "H -0.091 2.003 0.005", "H -4.239 -0.130 0.601", "H -4.152 1.401 -0.320", "H -3.920 1.410 1.451", "H 0.204 -1.853 1.371", "H 1.656 -2.681 1.450", "H 1.653 -0.986 1.297", "H 1.171 -1.974 -0.017", "H 0.931 0.953 -3.053", "H 1.486 1.181 -1.610", "H 1.898 -2.488 -2.137", "H 1.320 -1.043 -2.047", "H 2.007 1.161 0.901", "H 2.167 0.934 2.440"], "saddle 1": ["O 2.577 0.555 -0.784", "Si 1.895 -0.645 0.094", "F 0.754 -1.507 -0.686", "F 3.100 -1.757 -0.140", "C 1.780 -0.593 1.936", "F 0.133 0.748 0.206", "N -1.391 0.117 -1.929", "O 1.210 2.990 -0.575", "O -1.825 -0.208 1.705", "O -3.199 -1.380 -0.354", "H 2.154 1.442 -0.795", "H 1.667 0.439 2.298", "H 0.904 -1.167 2.275", "H 2.679 -1.036 2.390", "H -0.859 -0.406 -2.633", "H -2.117 -0.502 -1.498", "H -1.839 0.923 -2.376", "H -0.749 0.431 -1.161", "H 0.803 3.294 -1.401", "H 0.598 2.300 -0.223", "H -1.058 0.161 1.198", "H -1.428 -0.810 2.353", "H -2.742 -1.052 0.462", "H -3.048 -2.338 -0.362"], "intermediate 1": ["O -0.302 -1.460 -0.734", "Si 0.065 -0.002 -1.490", "F 1.748 -0.361 -1.253", "F 0.261 1.312 -0.508", "C 0.219 0.207 -3.335", "F -1.657 0.392 -1.543", "N -0.598 0.961 2.434", "O 3.107 -0.511 1.091", "O -2.865 1.110 0.764", "O 0.630 -1.501 1.908", "H -1.254 -1.635 -0.678", "H 1.207 -0.080 -3.720", "H 0.036 1.262 -3.599", "H -0.551 -0.387 -3.852", "H -0.126 0.031 2.287", "H 0.037 1.712 2.145", "H -1.470 1.008 1.853", "H -0.832 1.082 3.424", "H 3.829 -1.151 0.993", "H 2.705 -0.440 0.198", "H -2.492 0.838 -0.104", "H -3.551 0.454 0.961", "H 1.567 -1.232 1.765", "H 0.287 -1.609 0.992"], "saddle 2": ["O 2.600 1.158 -1.046", "Si 1.442 -0.056 -0.523", "F 0.106 1.261 -0.413", "F 1.814 0.409 1.139", "C 0.941 -0.494 -2.321", "F 2.606 -1.333 -0.396", "N -2.268 -0.642 -0.610", "O 0.173 -1.132 0.219", "O -1.201 1.739 1.575", "O -0.202 -0.106 2.946", "H 3.001 1.608 -0.291", "H 1.767 -0.318 -3.030", "H 0.660 -1.557 -2.410", "H 0.079 0.097 -2.674", "H -0.625 1.585 0.707", "H -1.257 -0.880 -0.273", "H -2.225 -0.135 -1.500", "H -2.737 -0.049 0.082", "H 0.389 -0.369 2.203", "H 0.418 -2.060 0.108", "H -0.862 1.005 2.246", "H -0.982 2.614 1.942", "H -2.819 -1.497 -0.741", "H -0.818 -0.848 3.060"], "intermediate 2": ["O 1.779 -0.828 0.134", "Si 0.021 -1.155 0.052", "F -0.151 0.812 -0.130", "F 0.004 -0.817 1.788", "C 0.083 -1.338 -1.854", "F 0.231 -2.825 0.390", "N 2.401 1.111 -1.556", "O -1.727 -1.202 0.188", "O -1.895 1.955 1.036", "O -1.896 0.458 3.077", "H 2.059 -0.594 1.031", "H 1.068 -1.697 -2.197", "H -0.661 -2.075 -2.203", "H -0.127 -0.394 -2.382", "H -1.104 1.453 0.486", "H 2.203 0.316 -0.847", "H 3.185 1.695 -1.246", "H 1.556 1.687 -1.628", "H -1.224 -0.147 2.670", "H -2.136 -1.337 -0.676", "H -1.987 1.418 1.921", "H -1.597 2.854 1.261", "H 2.620 0.720 -2.479", "H -2.706 -0.069 3.164"], "saddle 3": ["O 1.888 0.464 -0.195", "Si 0.667 -0.840 0.125", "F -0.570 0.559 -0.092", "F 0.707 -0.349 1.799", "C 0.523 -1.315 -1.738", "F 1.930 -1.980 0.438", "N 1.000 2.202 -1.955", "O -0.634 -1.913 0.658", "O -2.224 1.095 1.599", "O -1.644 -0.764 3.185", "H 2.715 0.070 -0.506", "H 1.498 -1.229 -2.249", "H 0.184 -2.357 -1.881", "H -0.184 -0.669 -2.285", "H -1.500 0.893 0.859", "H 0.526 2.968 -1.464", "H 0.320 1.734 -2.563", "H 1.394 1.484 -1.233", "H -0.930 -1.087 2.590", "H -1.005 -2.416 -0.077", "H -2.074 0.362 2.333", "H -2.026 1.964 1.993", "H 1.751 2.593 -2.533", "H -2.313 -1.467 3.193"], "intermediate 3": ["O 0.602 -0.667 -0.889", "Si -1.046 -0.333 -0.348", "F -0.996 -1.479 0.922", "F -1.578 -1.482 -1.512", "C -2.821 0.272 -0.044", "F -0.330 0.905 0.597", "N 2.370 -0.336 1.196", "O -0.996 1.119 -2.004", "O 1.731 1.474 -2.091", "O 0.516 -1.211 3.168", "H 1.513 0.610 -1.657", "H -2.872 1.043 0.741", "H -3.293 0.683 -0.950", "H -3.446 -0.576 0.282", "H 0.646 -1.449 -1.457", "H 2.617 0.657 1.252", "H 3.229 -0.894 1.146", "H 1.767 -0.502 0.348", "H -0.077 1.441 -2.169", "H -1.526 1.910 -1.818", "H 0.160 -0.515 3.740", "H 2.148 1.240 -2.934", "H 1.817 -0.607 2.039", "H -0.136 -1.301 2.440"], "saddle 4": ["O 0.761 -1.021 -0.344", "Si -0.886 -0.687 0.127", "F -0.821 -1.517 1.593", "F -1.463 -2.068 -0.666", "C -2.935 -0.133 0.609", "F -0.343 0.731 0.879", "N 2.290 -0.973 1.914", "O -1.346 0.281 -1.373", "O 2.267 1.095 -1.177", "O 0.053 2.629 -1.675", "H 1.752 0.288 -0.922", "H -2.787 0.351 1.583", "H -3.699 0.481 0.087", "H -3.394 -1.123 0.738", "H 0.854 -1.823 -0.879", "H 3.296 -0.973 1.712", "H 2.070 -1.767 2.525", "H 1.733 -1.043 1.014", "H -0.912 1.169 -1.449", "H -2.270 0.271 -0.567", "H 0.035 2.933 -2.595", "H 2.775 0.836 -1.960", "H 2.046 -0.102 2.399", "H 0.923 2.167 -1.571"], "the products' complex": ["O 1.941 0.301 0.795", "Si 1.010 1.445 1.591", "F 2.007 2.711 1.010", "F 0.033 0.192 2.170", "C 0.263 0.066 -2.351", "F 1.425 1.841 3.129", "N 0.767 -2.187 0.341", "O -0.348 2.171 0.930", "O -2.569 0.836 0.084", "O -2.007 -1.824 0.317", "H -1.763 1.331 0.376", "H -0.010 0.285 -3.393", "H 0.300 1.000 -1.774", "H 1.249 -0.420 -2.323", "H 2.660 0.658 0.254", "H -0.275 -2.051 0.303", "H 1.091 -2.611 -0.534", "H 1.000 -2.814 1.118", "H -0.169 2.992 0.450", "H -0.486 -0.604 -1.907", "H -2.228 -0.864 0.200", "H -2.694 1.088 -0.843", "H 1.242 -1.265 0.484", "H -2.441 -2.276 -0.423"], "saddle 5": ["O -1.542 -0.543 -0.794", "Si 0.029 -0.323 -1.457", "F 0.357 0.862 -0.307", "F -0.361 0.798 -2.639", "C 2.086 -0.196 -2.097", "F -0.177 -1.633 -2.520", "N -0.495 1.548 2.367", "O 0.903 -1.548 -0.247", "O -2.790 1.185 0.798", "O 0.736 -0.981 2.433", "H -2.087 -1.165 -1.294", "H 3.021 -0.687 -1.751", "H 1.994 -0.465 -3.157", "H 2.269 0.880 -1.985", "H -2.363 0.559 0.148", "H -0.049 0.601 2.433", "H -0.692 1.912 3.304", "H 0.147 2.183 1.883", "H 0.764 -2.480 -0.488", "H 1.677 -1.048 -1.040", "H 0.187 -1.669 2.838", "H -3.032 1.966 0.279", "H -1.384 1.476 1.812", "H 0.801 -1.232 1.479"]}, "run_times": ["search by a learned potential (OrbMol-v2) plus a model of solvation (24 atoms): 605 s on 32 vCPUs (AMD EPYC).", "convergence of saddles, with the descents to their ends, by B3LYP-D4 in C-PCM water, in PySCF, 7 runs (24 atoms): 297 to 1,186 s each on 8 vCPUs (AMD EPYC, Intel Xeon).", "relaxation of the lowest candidates by B3LYP-D4 in C-PCM water, in PySCF, 5 runs (24 atoms): 115 to 389 s each on 8 vCPUs (AMD EPYC, Intel Xeon).", "vibrations by B3LYP-D4 in C-PCM water, in PySCF, 10 runs (24 atoms): 439 to 825 s each on 16 vCPUs (AMD EPYC, Intel Xeon).", "def2-TZVPD single points in PySCF, in four functionals in SMD water, and in ωB97M-V also in C-PCM and a vacuum, 17 runs (2 to 24 atoms): 11 to 772 s each on 4 vCPUs (AMD EPYC, Intel Xeon).", "search by a learned potential (OrbMol-v2) plus a model of solvation, 4 runs (2 to 9 atoms): 11 to 171 s each on 4 vCPUs (AMD EPYC).", "relaxation of the lowest candidates by B3LYP-D4 in C-PCM water, in PySCF, 5 runs (2 to 15 atoms): 12 to 152 s each on 4 vCPUs (AMD EPYC, Intel Xeon).", "vibrations by B3LYP-D4 in C-PCM water, in PySCF, 5 runs (2 to 15 atoms): 7 to 250 s each on 4 vCPUs (AMD EPYC).", "search by a learned potential (OrbMol-v2) plus a model of solvation (15 atoms): 397 s on 16 vCPUs (AMD EPYC)."]}